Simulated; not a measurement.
{"formula": "KNb3O6(SeO3)2", "space_group": "Pbcm", "property": "effective masses", "method": {"name": "r²SCAN without spin–orbit coupling or phonons, as the bare bands' conductivity masses, averaged over each edge's carriers at 300 K", "program": "The DFT code and BoltzTraP2 26.3.1", "known_error": "We have no test on bands as narrow as its holes', whose masses depend strongly on the functional, and whose real carriers often hop as small polarons, while in our tests the electrons' masses of 12 semiconductors were 8% off HSE06's."}, "notes": ["A carrier's mass is the harmonic mean over directions.", "The distance to the next band is the least at one k-point, among the states within 0.1 eV of the edge.", "Coordinates of k are in the reciprocal axes of the conventional cell.", "The remaining notes are on the crystal's structure and ground state.", "The gap in r²SCAN is typically 20 to 30% too narrow, by our tests."], "caution": "Some of these results are doubtful; see the notes after them.", "values": {"electron_mass_mₑ": 1.4, "electron_masses_by_direction_mₑ": {"along c": 0.5, "along a": 9.3, "along b": 16}, "electron_density_of_states_mass_mₑ": 4.1, "effective_density_of_conduction_states_at_300_K_per_cm3": 2.1e+20, "conduction_bottom_at": "zone-boundary point k = (0, 0.5, 0)", "distance_to_the_next_conduction_band_eV": 0.0, "hole_mass_mₑ": 5.3, "hole_masses_by_direction_mₑ": {"along a": 2.1, "along b": 17, "along c": 41}, "hole_density_of_states_mass_mₑ": 7.6, "effective_density_of_valence_states_at_300_K_per_cm3": 5.3e+20, "valence_top_at": "zone-boundary point k = (0.5, 0, 0)", "distance_to_the_next_valence_band_eV": 0.0}, "structure": {"cell": {"a": 3.981, "b": 14.912, "c": 17.287}, "sites": [["K", "4d", 0.2071, 0.0685, 0.25], ["Nb", "4d", 0.2631, 0.7894, 0.25], ["Nb", "8e", 0.2584, 0.6482, 0.0669], ["Se", "8e", 0.4104, 0.0817, 0.6013], ["O", "4c", 0.6859, 0.25, 0], ["O", "4d", 0.1904, 0.2977, 0.25], ["O", "8e", 0.1916, 0.1419, 0.0675], ["O", "8e", 0.3037, 0.5669, 0.5289], ["O", "8e", 0.3071, 0.6039, 0.673], ["O", "8e", 0.3134, 0.7034, 0.168], ["O", "8e", 0.3204, 0.5259, 0.128]], "relaxed_in": "r²SCAN", "starting_structure": "a calculated one from the Materials Project"}, "ground_state": {"method": "r²SCAN", "program": "dft", "energy_above_hull_meV_per_atom": 0, "magnetic_order": "none"}, "notes_on_the_results": {"notes": ["Two bands meet at the conduction bottom, to within 5 meV.", "HSE06 puts the valence top at zone-boundary point k = (0.5, 0, 0.5), so the holes' masses may differ from these."]}, "run_times": {"this_property": ["r²SCAN single point with band energies, 7 runs (72 atoms, 10 k-points): from 11 s (bands at 2 k-points) to 9.5 min (bands at 320 k-points) on 16 vCPUs, summing to 29 min.", "BoltzTraP2, band interpolation and Boltzmann transport (72 atoms, 24 bands, 508 irreducible k-points): 8 s on 4 vCPUs (Intel Xeon).", "Together these used 7.9 vCPU-hours."]}}